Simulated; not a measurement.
{"formula": "Y2NiP", "space_group": "Amm2", "property": "electric field gradients and quadrupole couplings", "method": {"name": "r²SCAN", "program": "our DFT code", "known_error": "In our tests on 74 crystals, none a known magnet or with a U, 83 quadrupole couplings lay typically 10% from the measured ones, but small ones can be far off, and in four salts with nearly degenerate d orbitals Fe's Mössbauer splittings were mostly 1.6 to 3 times too large."}, "notes": ["The gradients are for atoms at rest. Vzz is the tensor's principal value of largest size. A coupling is the size of eQVzz/h, for the isotope's tabulated quadrupole moment Q (Stone, IAEA, INDC(NDS)-0833, 2021). A site's number counts its element's sites in the structure's order.", "The gradient at Ni is less sure than the known error says. In our repeats of gradients over 0.3 × 10²¹ V/m² that passed our other checks, our DFT code's and VASP's sizes differed by over a quarter at 17 of 48 sites of Ni and 12 of 44 of Ir, against 4% of all others.", "The gradients are those of the magnetic state, whose order, uneven filling of the orbitals or slight distortion can give a site a gradient or an asymmetry that the structure's symmetry forbids. Where it makes a site's atoms differ, the largest is given. An NQR line leaves out the hyperfine field of that order, which would split it."], "caution": "Some of these results are doubtful; see the notes after them.", "values": {"sites": {"Y1": {"Vzz_1e21_V_per_m2": -3.38, "asymmetry": 0.58}, "Y2": {"Vzz_1e21_V_per_m2": 4.61, "asymmetry": 0.93}, "Ni": {"Vzz_1e21_V_per_m2": 3.8, "asymmetry": 0.15, "Vzz_axis": "along b", "isotope": "61Ni", "quadrupole_coupling_size_MHz": 14.9, "highest_NQR_line_MHz": 7.47}, "P": {"Vzz_1e21_V_per_m2": -2.29, "asymmetry": 0.14}}}, "structure": {"cell": {"a": 3.977, "b": 3.908, "c": 10.457}, "sites": [["Y", "2a", 0, 0, 0], ["Y", "2b", 0.5, 0, 0.2785], ["Ni", "2a", 0, 0, 0.7095], ["P", "2b", 0.5, 0, 0.5694]], "relaxed_in": "r²SCAN", "starting_structure": "a calculated one from the Alexandria database"}, "ground_state": {"method": "r²SCAN", "program": "our DFT code", "energy_above_hull_meV_per_atom": 67, "magnetic_order": "ferromagnetic", "kind_of_order_is_decided_in_this_method": false}, "notes_on_the_results": {"notes": ["By Löwdin's projections, Ni's d orbitals hold 8.87 electrons, and dxy + dx²−y² − (dxz + dyz)/2 − dz² is −0.01, with z along the axis of Vzz. These counts move charge from anions to cations, so they compare only between sites with like neighbours, and to about 0.03 electron. A positive imbalance makes Vzz more positive, but uneven p orbitals, which aren't counted, often outweigh it.", "At Y1, Y2 and P, a coarser mesh of k-points may change the gradient by up to a quarter, or by 0.04 × 10²¹ V/m² where it is small.", "Where the asymmetry is near 1, Vzz's sign and axis say little.", "The remaining notes are on the crystal's structure and ground state.", "DFT often gives a metal weak moments that the real one lacks, so this one's may not be real."]}, "run_times": {"this_property": ["Our DFT code, r²SCAN single point with electric field gradients, 2 runs (4 atoms, spin-polarised): 2.2 min (5,040 k-points) and 4.0 min (12,800 k-points) on 16 vCPUs (AMD EPYC).", "Our DFT code, r²SCAN single point (4 atoms, 2,646 k-points, spin-polarised): 87 s on 16 vCPUs (AMD EPYC).", "Together these used 2.0 vCPU-hours."]}}